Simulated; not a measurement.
{"material": "amorphous Hf₆₅Ba₃₅ oxide", "nominal_atomic_percent": {"Ba": 13.21, "Hf": 24.53, "O": 62.26}, "how_its_cells_were_made": "The learned potential PET-MAD-S 1.6 cooled 6 melts of about 98 atoms (starting temperature 4400 to 4500 K) at 97 to 99 K/ps, with its pressure corrected to DFT's, to 45% of their starting temperature, and then to 300 K in a few ps. VASP, in r²SCAN+rVV10 without spin, then relaxed each glass's atoms and volume at 0 K. Springs kept the hot anions from pairing. So fast a quench leaves more disorder than a real glass has, and the composition may really crystallise or unmix.", "cells": 6, "density": {"method": "The volume that VASP's r²SCAN+rVV10 gave after the learned potential's quench.", "known_error": "It was 4% from the measured density (root mean square) in 45 oxide glasses and dense films.", "g_per_cm3": 7.74}, "thermal_conductivity": {"method": "Calculated by the harmonic theory of Allen and Feldman, in r²SCAN+rVV10 without spin, by our plane-wave PAW DFT code. That relaxed each cell's atoms again at its volume, to 0.003 eV/Å, and found its force constants by perturbation theory, at 500 eV and Γ. They were interpolated to 4×4×4 wavevectors, with the long-ranged forces of the Born charges. A mode's diffusivity sums its couplings to the others by the heat flux, and we gave that sum's delta function a Gaussian's standard deviation of 0.89 to 0.96 meV, which is four spacings of the lower half of the modes. The modes have Bose–Einstein statistics, and the structure is frozen at every temperature. Anharmonicity, the long free paths of sound waves, any electrons' heat and a film's interfaces are left out.", "known_error": "It usually reads low, and it failed its check on films. For about 55 bulk oxide glasses at room temperature, it gave a median 0.8 of the measured value, and 0.65 to 1.1 for eight in ten. About a quarter of those were measured as diffusivities, which we multiplied by our own heat capacities. For 19 oxide and nitride films the median was 0.8 too, but that range was 0.5 to 1.6, and it predicted the changes between one laboratory's films no better than assuming none. In–Zn and In–Ga–Zn oxides read 0.45 to 0.75, and no oxide of Hf or Zr could be checked. Other temperatures are nearly unchecked, and the cold values can be much lower still, as Si₃N₄'s was at 100 K.", "numerical_tests": "In tests on three to fourteen oxide cells each, other k-points, a higher cutoff or HSE06 moved the value at 300 K by under 2%. Twice the atoms moved Al₂O₃'s by 2%, and SiO₂'s by −1 ± 8%. VASP's force constants, with our own sum, agreed within 3% in two cells.", "cautions": ["Some of these results are doubtful; see the notes after them."], "at_300_k_w_per_m_k": 0.602, "its_standard_error_over_the_cells": 0.01, "by_cell_at_300_k_w_per_m_k": {"1": 0.597, "2": 0.605, "3": 0.567, "4": 0.59, "5": 0.644, "6": 0.609}, "thermal_diffusivity_at_300_k_mm2_per_s": 0.281, "by_temperature_w_per_m_k": {"100 K": 0.334, "150 K": 0.436, "200 K": 0.511, "250 K": 0.565, "300 K": 0.602, "400 K": 0.648, "500 K": 0.673, "600 K": 0.688}, "notes_on_the_results": {"cautions": ["In cell 3, some interpolated modes away from Γ are imaginary, and are left out."]}}, "minimum_thermal_conductivity": {"method": "Cahill and Pohl's formula, for comparison, with the speeds of sound from Voigt's averages of VASP's r²SCAN+rVV10 elastic constants. For those a learned potential proposed how the ions follow a strain.", "known_error": "For about 75 oxides and nitrides, the value at 300 K was a median 1.0 times the measured one, and 0.7 to 1.6 for eight in ten. Such cells' Young's moduli average about a fifth under the measured ones, so the speeds are probably a tenth low.", "longitudinal_and_transverse_speeds_km_per_s": [3.99, 2.07], "at_300_k_w_per_m_k": 0.69, "at_high_temperature_w_per_m_k": 0.73}, "thermodynamics": {"method": "Our harmonic sums over the same r²SCAN+rVV10 modes of our DFT code, at constant volume.", "known_error": "They weren't checked against measurements. They leave out anharmonicity, expansion, the glass transition and the configurational entropy.", "heat_capacity_j_per_g_k": {"100 K": 0.136, "150 K": 0.189, "200 K": 0.228, "250 K": 0.256, "300 K": 0.277, "400 K": 0.302, "500 K": 0.317, "600 K": 0.325}, "vibrational_entropy_at_300_k_j_per_k_and_mole_of_atoms": 24.2, "zero_point_energy_mev_per_atom": 59.0}, "vibrations": {"method": "Our sums over the same harmonic r²SCAN+rVV10 modes and Allen–Feldman diffusivities of our DFT code, with the cells pooled. A participation ratio is 1 where all atoms share a mode's energy equally.", "known_error": "They weren't checked against measurements. In four cells of various glasses, VASP's wavenumbers agreed within about 5 cm⁻¹ (root mean square). So small a cell describes the lowest band poorly, and overstates a localised mode's participation ratio.", "columns": ["per cent of the modes", "their mean diffusivity in mm²/s", "per cent of the conductivity at 300 K", "their mean participation ratio at Γ", "per cent of the infrared intensity at Γ, by the Born charges of every cell"], "by_wavenumber_per_cm": {"0 to 50": [3.8, 0.569, 9.7, 0.18, 0.4], "50 to 100": [12.7, 0.371, 20.8, 0.24, 1.3], "100 to 150": [12.2, 0.299, 15.7, 0.28, 2.6], "150 to 200": [9.3, 0.215, 8.4, 0.32, 3.2], "200 to 250": [7.7, 0.177, 5.5, 0.3, 5.8], "250 to 300": [6.9, 0.224, 5.9, 0.28, 11.3], "300 to 350": [6.3, 0.276, 6.4, 0.29, 16.1], "350 to 400": [6.6, 0.284, 6.4, 0.29, 14.1], "400 to 450": [6.4, 0.266, 5.4, 0.27, 10.5], "450 to 500": [5.9, 0.261, 4.5, 0.25, 9.5], "500 to 550": [5.9, 0.248, 4.0, 0.23, 9.0], "550 to 600": [5.4, 0.247, 3.3, 0.22, 7.5], "600 to 650": [2.8, 0.254, 1.6, 0.21, 4.5], "650 to 700": [2.8, 0.236, 1.3, 0.21, 1.5], "700 to 750": [3.2, 0.138, 0.8, 0.18, 1.3], "750 to 800": [1.7, 0.054, 0.1, 0.08, 1.0], "800 to 850": [0.5, 0.016, 0.0, 0.03, 0.3]}}, "dielectric_response": {"method": "Perturbation theory in r²SCAN+rVV10 by our DFT code, on a shifted 2×2×2 mesh, with the ions' part from the harmonic modes at Γ. One soft mode can dominate that part in a cell, so these are medians over every cell.", "known_error": "These weren't themselves checked against measurements. In 356 oxide cells both constants were a median 2% above those of a method in VASP, whose static constant erred by about 25% against measured oxides. That one was 1.6 to 1.8 times too high for five of nine films with much La or Zr, and only 0.4 to 0.6 of the four highest measured constants, those of Nb₂O₅, SrTa₂O₆, LaLuO₃ and a bismuth borate.", "electronic_dielectric_constant": 3.87, "static_dielectric_constant": 17.7, "mean_born_charges_e": {"Ba": 2.79, "Hf": 4.64, "O": -2.42}}, "run_times": ["r²SCAN+rVV10 relaxation, perturbation theory with a field and Allen–Feldman sums in our DFT code, 6 runs (98 to 101 atoms): 895 to 1,352 s each on 16 vCPUs (AMD EPYC)."]}